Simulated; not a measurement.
{"formula": "C14H15NO2S2", "space_group": "P2_1", "property": "refractive index and optical absorption", "method": {"name": "r²SCAN+rVV10 by independent particles, moved to HSE06's gap, without excitons, local fields, phonons or spin–orbit coupling", "program": "dft", "known_error": "In our tests on three crystals of molecules or rare-gas atoms the refractive index was 6 to 9% too high, partly because their relaxed cells are denser than the measured ones."}, "notes": ["Local fields, which are strong in a molecule or a molecular ion, would lower the index most along its bonds, and can halve the birefringence, though they hardly changed a carbonate's.", "The onsets rest on HSE06's gap, which is too narrow in such crystals, and leave out excitons, which lower a real edge and so take back much of that error, or reverse it. In our two tests, that gap lay 0.3 and 0.4 eV above the measured edge of absorption.", "Coordinates of k are in the reciprocal axes of the conventional cell.", "The remaining notes are on the crystal's structure and ground state.", "In a crystal of molecules, the gap in r²SCAN+rVV10 was typically 35 to 45% narrower than by G₀W₀ in our tests."], "values": {"refractive_index_at_long_wavelengths": 1.75, "electronic_permittivity": 3.08, "refractive_index_at_589_nm": 1.79, "refractive_index_at_589_nm_by_polarisation": {"at 23° from c": 1.64, "at 43° from a": 1.85, "along b": 1.88}, "birefringence_at_long_wavelengths": 0.217, "birefringence_at_589_nm": 0.242, "abbe_number": 27, "onset_of_direct_absorption_at_1_per_μm_eV": 4.59, "onset_above_band_gap_eV": 0.02, "onset_of_direct_absorption_at_10_per_μm_eV": 4.67, "direct_absorption_at_589_nm_per_μm": 0, "efficiency_of_an_ideal_solar_cell_0.5_μm_thick_by_direct_absorption_percent": 0.0}, "structure": {"cell": {"a": 9.423, "b": 8.167, "c": 9.517, "beta": 110.78}, "sites": [["C", "2a", 0.0808, 0, 0.1552], ["C", "2a", 0.0907, 0.7127, 0.2556], ["C", "2a", 0.1401, 0.2088, 0.5089], ["C", "2a", 0.1506, 0.147, 0.143], ["C", "2a", 0.1648, 0.8713, 0.242], ["C", "2a", 0.1703, 0.0502, 0.564], ["C", "2a", 0.2114, 0.3407, 0.5984], ["C", "2a", 0.2374, 0.8159, 0.9239], ["C", "2a", 0.2749, 0.0274, 0.7083], ["C", "2a", 0.3136, 0.3157, 0.744], ["C", "2a", 0.3053, 0.1657, 0.2186], ["C", "2a", 0.3211, 0.8933, 0.3171], ["C", "2a", 0.3474, 0.1579, 0.7997], ["C", "2a", 0.3913, 0.0397, 0.307], ["H", "2a", 0.0327, 0.2217, 0.7933], ["H", "2a", 0.0403, 0.4846, 0.9042], ["H", "2a", 0.0588, 0.2283, 0.3969], ["H", "2a", 0.0869, 0.247, 0.0744], ["H", "2a", 0.1159, 0.8386, 0.873], ["H", "2a", 0.1286, 0.6145, 0.1989], ["H", "2a", 0.1147, 0.9459, 0.4971], ["H", "2a", 0.1222, 0.6778, 0.3736], ["H", "2a", 0.1865, 0.4645, 0.5565], ["H", "2a", 0.2607, 0.6935, 0.9735], ["H", "2a", 0.2922, 0.9094, 1.007], ["H", "2a", 0.3665, 0.4189, 0.8148], ["H", "2a", 0.3881, 0.7942, 0.3847], ["H", "2a", 0.4273, 0.1383, 0.9127], ["H", "2a", 0.4876, 0.5554, 0.6341], ["O", "2a", 0.2297, 0.7149, 0.6579], ["O", "2a", 0.2761, 0.4573, 0.0974], ["N", "2a", 0.4838, 0.7941, 0.8652], ["S", "2a", 0.3123, 0.8254, 0.7788], ["S", "2a", 0.3929, 0.3599, 0.214]], "relaxed_in": "r²SCAN+rVV10", "starting_structure": "a measured one from the Crystallography Open Database"}, "ground_state": {"method": "r²SCAN+rVV10", "program": "dft", "energy_above_hull_meV_per_atom": 241, "magnetic_order": "none"}, "notes_on_the_results": {"notes": ["Every transition is moved up by 0.95 eV, which makes the least direct gap 4.59 eV, as in HSE06. The band gap in HSE06 is 4.57 eV, and without phonons nothing is absorbed between the two.", "The transition across r²SCAN+rVV10's least direct gap, at the zone-boundary point k = (0, 0, 0.5), is weak: its Kane energy 2|p|²/m is 0.17 eV, as a mean over polarisations. That is summed over the 2 transitions within about 0.03 eV of the lowest. The first transition at that point whose mean Kane energy is 1 eV or more lies 1.42 eV higher. But absorption is strong just above that gap, so the transition across the least direct gap doesn't describe the edge.", "Up to 12 eV, the mean ε₂, smoothed by 0.1 eV, has 5 peaks, of which the lowest in energy and the most prominent are 1.8 at 5.2 eV, 4.8 at 6.3 eV, 1.5 at 8.9 eV and 2.1 at 10.3 eV."]}, "run_times": {"this_property": ["HSE06 single point with band energies (68 atoms, 8 k-points, bands at 4 k-points): 26 s on 32 vCPUs (AMD EPYC).", "r²SCAN+rVV10 single point with independent-particle optics (68 atoms, 24 k-points, 265 bands, k·p interpolation between the k-points): 57 s on 16 vCPUs (AMD EPYC).", "r²SCAN+rVV10 single point with independent-particle optics (68 atoms, 24 k-points, 1 k-point for the optics, 103 empty bands): 41 s on 16 vCPUs (AMD EPYC).", "Together these used 40 vCPU-minutes."]}}